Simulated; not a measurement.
{"formula": "TmAu2In", "space_group": "Fm-3m", "property": "optical response and colour of a metal", "method": {"name": "r²SCAN", "program": "our DFT code", "known_error": "In our tests on 21 metals, its reflectance near 633 nm missed the measured one by 4 percentage points in the median, but by 19 to 28 in copper, TiN and AuAl₂, and in an earlier test by 38 in VN."}, "notes": ["The spectrum is that of independent particles, without local fields or spin–orbit coupling. The free electrons' damping isn't calculated, but taken as 0.1 eV. The transitions between bands are smeared by 0.1 eV, and their lifetimes, which would smooth peaks and dips, are left out.", "A reflectance is a flat surface's at normal incidence, and the colour is that of its mirror reflection in daylight. They and ε are means over polarisations. The film is free-standing and has that mean ε, and the sunlight is AM1.5G. The sphere is far smaller than the wavelength, and a value for a range is a mean over photon energy.", "r²SCAN puts the filled d bands of Au too high, so any transitions from them begin too low, in a true metal by some tenths of an eV. The 4f electrons of Tm are held in the core, so every transition from or to them is missing.", "The lowest plasmon is taken as the first energy at which ε₁ rises through zero with an ε₂ under 2, or under 5 if that zero is sharp. The strongest peak of energy loss can lie far higher. Over 8 eV ε₁ often grazes zero, so the plasmon can be many eV wide, and another zero could have counted. Its energy hasn't been tested against measurement.", "The remaining notes are on the crystal's structure and ground state.", "Tm is calculated as trivalent, with its 4f electrons held in the core, so their moment and levels are left out. Its PAW file is pslibrary's, regenerated with an added f projector that was set by agreement with VASP.", "The ground state's values with spin–orbit coupling are our DFT code's without it, plus the changes that VASP finds in r²SCAN, since our DFT code can't add it with our PAW files that hold 4f electrons in the core."], "structure": {"cell": {"a": 6.879}, "sites": [["Tm", "4a", 0, 0, 0], ["Au", "8c", 0.25, 0.25, 0.25], ["In", "4b", 0.5, 0.5, 0.5]], "relaxed_in": "r²SCAN", "starting_structure": "a measured one from the Crystallography Open Database"}, "values": {"unscreened_plasma_energy_of_free_electrons_eV": 6.7, "lowest_plasmon_eV": 12.5, "interband_onset_eV": null, "reflectance_percent": {"450 nm": 58, "550 nm": 79, "633 nm": 82, "650 nm": 83}, "permittivity_at_633_nm": {"ε1": -20, "ε2": 11}, "interband_ε2": {"0.5 eV": 16, "0.75 eV": 45, "1 eV": 47, "1.25 eV": 39, "1.5 eV": 34, "2 eV": 10, "3 eV": 5.2, "5 eV": 6.9}, "plasmonic_quality_−ε1/ε2_at_633_nm": 1.8, "colour_CIELAB": {"L*": 91, "a*": -4, "b*": 15, "C*": 16}, "sunlight_absorbed_by_an_opaque_piece_percent": 26, "daylight_through_a_10_nm_film_percent": 36, "absorption_of_a_small_sphere_in_water_um2_per_um3": {"400 to 700 nm": 29, "700 to 1350 nm": 2.7}, "mean_interband_ε2_from_800_to_2500_nm": 39}, "ground_state": {"method": "r²SCAN", "program": "our DFT code", "energy_above_hull_meV_per_atom": 0, "magnetic_order_without_4f_moments": "none"}, "notes_on_the_results": {"notes": ["The mean ε₁ first rises through zero at 3.45 eV, but with an ε₂ of 5.8 that is too damped to count as a plasmon. The lowest zero that is sharp, or has little loss, is the plasmon at 12.50 eV.", "Up to 8 eV, the mean ε₂ of the transitions between bands has local peaks of 48 at 0.9 eV and 10 at 4.4 eV. It is already over 1 at 0.3 eV, the lowest energy that is looked at, so no onset is given. A clear window, in which it stays under 1 just above the plasmon, is looked for only where the plasmon lies under 5 eV.", "Between 0.5 and 5 eV, a small sphere of it in water absorbs with its most prominent peak at 2.93 eV, where its cross-section for each volume is 59 μm² per μm³ and ε is −3.2 + 5.3i. By 5 eV that cross-section has risen further, to 74. The sphere's plasmon needs ε₁ near −3.5 and a small ε₂."]}, "run_times": {"this_property": ["Our DFT code, r²SCAN single point with independent-particle optics (4 atoms, 9×9×9 k-mesh, 29 empty bands): 96 s on 4 vCPUs (AMD EPYC)."]}}